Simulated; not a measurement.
{"formula": "Pb", "space_group": "Fm-3m", "property": "sound speeds, the Debye temperature, and rough estimates of the thermal conductivity", "method": {"name": "Christoffel's equation for sound, starting from the crystal as relaxed in PBE", "program": "dft", "run_in": "PBE", "by_quantity": ["Debye temperature, longitudinal speed of sound, transverse speed of sound: PBE, from the elastic constants"], "in_general": "The elastic constants, from strained cells in the ground state's own method, give the speeds and the Debye temperature. Cahill's model gives the conductivity of a glass, and Slack's formula a rough one for the crystal, with no scattering calculated and the anharmonicity guessed from Poisson's ratio. In our test on 51 measured crystals, with r²SCAN's elastic constants, Slack's was typically off by a factor of 2.6, either way. The ground state's own program gives the stresses. Our own scripts fit the elastic constants to them, and apply the published formulas."}, "values": {"longitudinal_sound_speed_of_a_polycrystal_in_km/s": 2.25, "shear_sound_speed_of_a_polycrystal_in_km/s": 1.01, "Debye_mean_of_the_sound_speeds_in_km/s": 1.13, "highest_sound_speed_in_any_direction_in_km/s": 2.41, "lowest_sound_speed_in_any_direction_in_km/s": 0.74, "acoustic_impedance_of_a_polycrystal_in_MRayl": 24.2, "Debye_temperature_from_the_elastic_constants_in_K": 106, "least_lattice_thermal_conductivity_at_300_K_by_Cahill's_model_in_W/(m_K)": 0.23, "lattice_thermal_conductivity_at_300_K_by_Slack's_formula_in_W/(m_K)": null}, "structure": {"cell": {"a": 5.041}, "sites": [["Pb", "4a", 0, 0, 0]], "relaxed_in": "PBE", "starting_structure": "a measured one from the Crystallography Open Database"}, "notes_on_the_results": {"notes": ["Sound, from the elastic constants by the DFT code's PBE: in a polycrystal 2.25 km/s lengthwise and 1.01 in shear, from a bulk modulus of 39.8 GPa, a shear modulus of 11.1 GPa and a density of 10.74 g/cm³. Its acoustic impedance is 24.2 MRayl.", "The three waves' speeds in km/s are 2.11, 1.25 and 1.25 along a. Over all directions they range from 0.74 to 2.41.", "Debye temperature: 106 K, from a mean speed of 1.13 km/s, which is over the single crystal's directions and weights the slowest waves most.", "Cahill's model gives 0.23 W/(m K) at 300 K for the conductivity that its lattice would have as a glass, which is roughly the least that it could have.", "In PBE it is a metal, whose electrons carry and scatter heat, so Slack's estimate is left out."]}, "run_times": {"this_calculation": ["PBE relaxation in a fixed cell for the elastic constants, 2 runs (1 atom, 23×23×23 k-mesh, 1 step): 6 to 17 s each on 4 vCPUs."]}}